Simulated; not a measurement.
{"material": "amorphous As₄₄Sb₁₇Si₉Se₃₀", "nominal_atomic_percent": {"As": 44.0, "Sb": 17.0, "Se": 30.0, "Si": 9.0}, "how_its_cells_were_made": "A learned potential (a NEP) cooled 6 melts of about 100 atoms (starting temperature 1200 K) at 0.7 K/ps, under 0.3 GPa, and another, PET-MAD, annealed them. VASP, in r²SCAN+rVV10 without spin, then relaxed each glass's atoms and volume at 0 K. The melts were cooled under a load, which was chosen to bring six trial glasses near their measured densities. So fast a quench leaves more disorder than a real glass has, and the composition may really crystallise or unmix.", "cell": "Number 1 of 6. One cell's values scatter about the glass's.", "atoms_in_the_cell": {"As": 43, "Sb": 17, "Se": 29, "Si": 9}, "structure": {"method": "A learned potential's quench, last relaxed in r²SCAN+rVV10 by our DFT code.", "cubic_cell_side_angstrom": 14.062, "positions_angstrom": {"As": [[7.12, 6.17, 0.34], [8.36, 8.35, 0.34], [13.52, 3.33, 4.71], [7.97, 13.32, 6.99], [10.86, 13.66, 13.31], [6.13, 10.45, 12.27], [7.69, 7.56, 3.68], [9.7, 8.54, 8.76], [7.95, 0.61, 1.9], [0.7, 3.29, 2.6], [6.23, 13.98, 8.65], [7.43, 1.48, 5.97], [9.19, 12.62, 2.59], [3.81, 3.55, 5.3], [11.51, 5.98, 0.83], [1.53, 5.56, 2.65], [9.56, 7.29, 5.3], [8.27, 5.48, 2.42], [5.45, 11.71, 9.13], [2.64, 5.69, 4.82], [12.32, 0.43, 2.61], [9.27, 8.11, 12.18], [11.35, 12.58, 1.35], [12.44, 10.29, 10.97], [4.44, 8.89, 0.4], [8.73, 9.31, 6.59], [10.42, 8.0, 1.73], [3.56, 1.37, 11.14], [4.18, 3.69, 11.69], [7.3, 12.17, 13.63], [6.87, 12.04, 5.15], [10.79, 6.1, 12.56], [5.11, 6.85, 1.68], [13.18, 12.73, 11.3], [13.41, 7.37, 13.92], [4.5, 12.13, 11.41], [2.18, 3.04, 7.1], [0.73, 4.92, 6.21], [7.34, 10.41, 10.08], [9.02, 12.19, 10.23], [12.78, 7.11, 11.53], [10.6, 13.77, 4.33], [12.1, 9.42, 0.57]], "Sb": [[0.65, 5.31, 10.93], [11.12, 4.24, 7.59], [9.16, 1.92, 3.97], [3.07, 2.14, 3.12], [1.22, 0.57, 0.4], [4.19, 0.45, 13.58], [10.78, 3.56, 11.66], [4.92, 10.55, 6.29], [5.12, 3.17, 0.12], [6.13, 6.1, 5.25], [2.26, 10.65, 11.2], [3.22, 5.32, 0.53], [5.59, 10.3, 2.41], [13.88, 9.07, 3.68], [0.93, 1.5, 11.76], [5.4, 0.21, 4.86], [6.07, 5.67, 9.1]], "Se": [[4.27, 9.01, 4.2], [5.56, 7.36, 11.03], [1.05, 12.51, 9.82], [11.59, 0.05, 10.02], [4.27, 0.18, 7.22], [11.84, 7.81, 7.86], [13.26, 3.23, 8.83], [8.45, 5.48, 6.46], [10.48, 1.75, 7.19], [3.49, 5.8, 8.57], [2.03, 7.3, 11.86], [13.84, 14.05, 6.97], [0.58, 9.18, 6.19], [11.38, 2.32, 1.38], [9.58, 4.67, 9.65], [1.14, 12.1, 13.73], [8.71, 3.0, 13.08], [6.5, 8.58, 7.16], [11.68, 11.55, 7.56], [0.57, 3.79, 13.03], [6.92, 0.11, 12.41], [6.51, 4.15, 3.42], [0.39, 11.53, 3.21], [2.88, 9.34, 8.96], [1.89, 0.24, 4.38], [6.22, 3.5, 10.45], [3.91, 12.28, 2.18], [11.53, 9.86, 4.52], [2.15, 8.96, 1.23]], "Si": [[1.97, 11.2, 1.6], [10.82, 9.92, 12.69], [10.68, 10.65, 9.42], [0.79, 1.67, 5.76], [3.48, 7.48, 10.08], [9.6, 1.31, 0.34], [9.42, 11.89, 12.58], [12.42, 1.19, 8.24], [12.44, 9.63, 6.6]]}}, "density": {"method": "The volume that VASP's r²SCAN+rVV10 gave after the learned potential's quench.", "known_error": "It was about 4% under the measured density in 32 chalcogenide glasses and films.", "g_per_cm3": 4.68}, "thermal_conductivity": {"method": "Calculated by the harmonic theory of Allen and Feldman, in r²SCAN+rVV10 without spin, by our plane-wave PAW DFT code. That relaxed the cell's atoms again at its volume, to 0.003 eV/Å, and found its force constants by perturbation theory, at 300 eV and Γ. They were interpolated to 4×4×4 wavevectors, with the long-ranged forces of the Born charges. A mode's diffusivity sums its couplings to the others by the heat flux, and we gave that sum's delta function a Gaussian's standard deviation of 0.46 meV, which is four spacings of the lower half of the modes. The modes have Bose–Einstein statistics, and the structure is frozen at every temperature. Anharmonicity, the long free paths of sound waves, any electrons' heat and a film's interfaces are left out.", "known_error": "It usually reads low, and it failed its check on changes. For about 35 chalcogenide glasses and films at room temperature, it gave a median of about 0.75 of the measured value, and 0.6 to 1.15 for eight in ten. Most bulk selenides read about 0.7, as did Ge₂Sb₂Te₅, the best-measured film, while one laboratory's films and two Te-rich glasses mostly read high. It followed the changes among bulk Ge–Ga–Se glasses, but among like tellurides it did worse than assuming none. Other temperatures are unchecked, and many such glasses soften or crystallise below 600 K.", "at_300_k_w_per_m_k": 0.137, "along_x_y_and_z_at_300_k_w_per_m_k": [0.136, 0.13, 0.147], "by_temperature_w_per_m_k": {"100 K": 0.126, "150 K": 0.132, "200 K": 0.135, "250 K": 0.137, "300 K": 0.137, "400 K": 0.138, "500 K": 0.139, "600 K": 0.139}}, "dielectric_response": {"method": "Perturbation theory in r²SCAN+rVV10 by our DFT code, on one shifted k-point, with the ions' part from the harmonic modes at Γ. One soft mode can dominate that part in a cell.", "known_error": "These weren't checked against measurements, and defect levels in a quenched cell's gap can inflate them. In 99 chalcogenide cells the electronic constant was a median 6% above that of a method in VASP, and the static one 9%. In this cell, the program warned that the k-points may be too few for this response.", "electronic_dielectric_constant": 10.8, "static_dielectric_constant": 14.6, "mean_born_charges_e": {"As": -0.03, "Sb": 1.83, "Se": -1.69, "Si": 2.11}}, "run_times": ["r²SCAN+rVV10 relaxation, perturbation theory with a field and Allen–Feldman sums in our DFT code (98 atoms): 888 s on 16 vCPUs (AMD EPYC)."]}